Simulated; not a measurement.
{"material": "amorphous Sb₄₇Ga₁₃Te₄₀", "family": "selector and phase-change alloys", "design": {"base": "Sb", "second": "Te", "second_percent": 40, "third": "Ga", "third_percent": 13, "fourth": null, "fourth_percent": 0}, "nominal_atomic_percent": {"Ga": 13.0, "Sb": 47.0, "Te": 40.0}, "method": "A learned potential (a NEP) cooled 6 melts of about 100 atoms (starting temperature 1200 K) at 0.7 K/ps, under 0.3 GPa, and another, PET-MAD, annealed them. r²SCAN+rVV10 then relaxed each glass's atoms and volume at 0 K. The melts were cooled under a load, which was chosen to bring six trial glasses near their measured densities. So fast a quench leaves more disorder than a real glass has, and the composition may really crystallise or unmix. The cells were relaxed in r²SCAN+rVV10 at one k-point, without spin, first by VASP and then more tightly by our DFT code, which moved a cell's atoms by up to 0.92 Å. The density, the neighbours, the spectrum and HSE06's levels are our DFT code's, of the cells as it left them. The moduli, the formation energy and any dielectric constant are VASP's, of the cells as VASP had left them. A cell counts as relaxed if no force is over 0.15 eV/Å. A learned potential proposes how the ions follow a strain or a field, and directions in which it slides are pinned. That can leave one cell's modulus a fifth too high. The moduli are Voigt's averages, an upper bound. Neighbours are counted within 0.4 Å of the sum of their covalent radii but not across four-membered rings, and their means are over the atoms. The mean bond length averages each kind of bond's median. The formation energy is from the elements' crystals and molecules, whose runs had their own cutoff and k-meshes, with no correction. The electrons' responses are plain r²SCAN's. The spectrum is our DFT code's, of independent electrons on a 2×2×2 mesh, with the empty bands raised by HSE06's shift. Tauc's line is fitted where α is 100,000 to 400,000 per cm. The index is at 1550 nm, from that spectrum alone. The index leaves out the defects' absorption, below the Tauc gap or under 0.25 eV in r²SCAN. A nearly gapless cell's index can be a fifth from the others'. In plain r²SCAN the mean gap of the cells is 0.42 eV at Γ, but 0.24 eV on the spectrum's mesh, so a gap at Γ can overstate a cell's band gap.", "check_against_measurements": {"summary": "Against measurements on chalcogenide films and glasses, this method's mean error, and its root-mean-square error in a change, were: density 3% low and 4% (32 cases, and 1 with no value); Young's modulus 14% low and 20% (32 cases); index 7% high and 11% (18 cases); dielectric constant κ 4% high and 24% (8 cases, and 2 with no value); Tauc gap 22% low and 29% (27 cases). Over amorphous materials of all sorts, they were 1% high and 2% for 50 bond lengths, and 1% high and 13% for 53 coordination numbers. Between like materials the Tauc gap did no better than predicting no change. There were too few cases to judge dielectric constant κ. No formation energy or thermal conductivity was compared. The check didn't have our DFT code's relaxation, spectra and levels, so the errors with those are untested.", "properties": {"density": {"bar": "met", "least_change_taken_as_resolved": "10%"}, "Young's modulus": {"bar": "missed, with an error in a change of 20%, against a bar of 13% and 44% for predicting no change", "least_change_taken_as_resolved": "22%"}, "refractive index": {"bar": "missed, with an error in a change of 11%, against a bar of 3.5% and 22% for predicting no change", "least_change_taken_as_resolved": "13%"}, "mean bond length": {"bar": "missed, with an error in a change of 2.7% among films, against a bar of 2% and 22% for predicting no change", "least_change_taken_as_resolved": "4%"}, "mean coordination number": {"bar": "missed, with an error in a change of 13% (15% among films), against a bar of 10% and 69% for predicting no change", "least_change_taken_as_resolved": "17%"}}, "failed": {"Tauc gap, between like materials": "an error in a change of 29%, against a bar of 9% and 24% for predicting no change"}}, "caution": "Some of these results are doubtful; see the notes after them.", "density_g_per_cm3": {"mean": 5.839, "standard_error": 0.039, "cells": 5}, "youngs_modulus_gpa": null, "refractive_index": {"mean": 4.984, "standard_error": 0.09, "cells": 5}, "tauc_gap_ev": {"mean": 0.437, "standard_error": 0.051, "cells": 5}, "mean_coordination": {"mean": 2.972, "standard_error": 0.03, "cells": 5}, "mean_bond_length_angstrom": {"mean": 2.813, "standard_error": 0.005, "cells": 5}, "formation_energy_ev_per_atom": {"mean": -0.039, "standard_error": 0.003, "cells": 5}, "reuss_lower_bound_on_youngs_modulus_gpa": null, "neighbours": {"Ga": {"Sb": {"number": 0.646, "median_distance_angstrom": 2.688}, "Te": {"number": 3.338, "median_distance_angstrom": 2.658}}, "Sb": {"Ga": {"number": 0.179, "median_distance_angstrom": 2.688}, "Sb": {"number": 1.932, "median_distance_angstrom": 2.913}, "Te": {"number": 1.077, "median_distance_angstrom": 2.874}}, "Te": {"Ga": {"number": 1.085, "median_distance_angstrom": 2.658}, "Sb": {"number": 1.265, "median_distance_angstrom": 2.874}, "Te": {"number": 0.04, "median_distance_angstrom": 2.982}}}, "spectrum": {"note": "Near and below the gap it includes the defect states that so fast a quench leaves. There one cell's transition can dominate, and so coarse a mesh can exaggerate it. Points that those lowest transitions dominate are left out.", "photon_energy_ev": [0.9, 1.4, 1.9, 2.4, 2.9, 3.4], "epsilon_2": [9.696, 15.163, 18.896, 20.149, 19.886, 17.308]}, "each_cells_hse06_gap_between_levels_at_gamma_ev": [0.578, 0.593, 0.717, 0.588, 0.501], "hse06_shift_of_the_spectrum_ev": 0.232, "each_cells_refractive_index": [5.0, 5.221, 4.706, 4.895, 5.104], "notes_on_the_results": {"why_null": "Values of youngs_modulus_gpa and reuss_lower_bound_on_youngs_modulus_gpa that aren't known to be sound are left out.", "remarks": ["1 of the 6 melts ended with crystallites or stacked layers, and is left out.", "Cell 1 gave no response to a field. As VASP had left it, its gap in r²SCAN is under 0.25 eV on the spectrum's finer mesh, which is too narrow for a finite field, and its response is left out.", "Cell 2 gave no response to a field. As VASP had left it, its gap in r²SCAN is under 0.25 eV on the spectrum's finer mesh, which is too narrow for a finite field, and its response is left out.", "HSE06's highest filled and lowest empty levels at Γ may be a defect's.", "HSE06's shift is how much further apart it puts the six levels on each side of the gap, on average, than r²SCAN does.", "Tauc's line is fitted to the cells' mean r²SCAN spectrum of independent electrons, raised by HSE06's shift, where α is 100,000 to 400,000 cm⁻¹.", "The cells that have a spectrum have a mean density of 5.839 g/cm³.", "These cells' mean spectrum absorbs at the index's wavelength (α is about 70,000 cm⁻¹), so that figure is the real part."]}, "run_times": ["melt and quench on a learned NEP in LAMMPS, and an anneal on PET-MAD-S 1.6, 6 runs (100 atoms): 928 to 1,341 s each on 4 vCPUs (AMD EPYC).", "r²SCAN+rVV10 relaxation in our DFT code, 5 runs (100 atoms): 61 to 254 s each on 8 vCPUs (AMD EPYC, Intel Xeon).", "r²SCAN optical spectrum and HSE06 levels in our DFT code, 5 runs (100 atoms): 124 to 169 s each on 16 vCPUs (AMD EPYC)."]}